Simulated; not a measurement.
{"formula": "NaCuHfSe2S", "space_group": "Cmcm", "property": "Bader charges", "method": {"name": "r²SCAN, with Bader's analysis of the density", "program": "our DFT code", "known_error": "In our tests on over 100 crystals, our DFT code's and VASP's mean charges of an element differed by 0.01 e in the median, and by about 0.3 e at most, in perchlorates, where our DFT code's match a calculation with all the electrons."}, "notes": ["A Bader charge is not an oxidation state: in a salt it's usually smaller, and in an alloy it also counts how the atoms share the space.", "Our own script averages the atoms' charges, and gives any maximum of the density on a bond between two like atoms of a non-metal or metalloid to those atoms.", "The values leave out spin–orbit coupling.", "The remaining notes are on the crystal's structure and ground state.", "r²SCAN puts Cu's and Ag's filled d levels too high, so such a compound's gap is typically 0.6 to 1.1 eV too narrow, and can close."], "values": {"mean_charges_e": {"Na": 0.88, "Cu": 0.37, "Hf": 2.12, "Se": -1.09, "S": -1.19}, "mean_basin_volumes_Å3": {"Na": 10.0, "Cu": 12.9, "Hf": 12.8, "Se": 31.8, "S": 25.7}}, "structure": {"cell": {"a": 3.785, "b": 13.438, "c": 9.831}, "sites": [["Na", "4c", 0, 0.2611, 0.25], ["Cu", "4c", 0, 0.5306, 0.25], ["Hf", "4a", 0, 0, 0], ["Se", "8f", 0, 0.3641, 0.5534], ["S", "4c", 0, 0.9318, 0.25]], "relaxed_in": "r²SCAN", "starting_structure": "a calculated one from the Open Quantum Materials Database"}, "ground_state": {"method": "r²SCAN", "program": "our DFT code", "energy_above_hull_meV_per_atom": 13, "magnetic_order": "none"}, "run_times": {"this_property": ["Our DFT code, r²SCAN single point with Bader charges (12 atoms, 160 k-points): 40 s on 4 vCPUs (Intel Xeon)."]}}